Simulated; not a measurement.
{"formula": "HoAuO3", "space_group": "P2_1/m", "property": "refractive index and optical absorption", "method": {"name": "r²SCAN by independent particles, moved to HSE06's gap, without excitons, local fields, phonons or spin–orbit coupling", "program": "our DFT code", "known_error": "We have no test with 4f electrons held in the core, and in our tests on 54 other crystals with direct gaps over 1.2 eV, it missed the refractive index measured below the gap by 3% on average."}, "notes": ["If p, d or f levels of Au form a band edge, spin–orbit coupling mixes them, which can brighten a weak or forbidden transition, though not one that parity forbids, and can shrink the spread between polarisations. The 4f electrons of Ho are held in the core, so every transition from or to them is missing, and the real crystal can absorb light below these onsets.", "If this gap lies between the filled and the empty d levels of Au, excitations within that shell can absorb light far below it.", "The onsets share the error of HSE06's gap. In our one test on a compound with trivalent Cu, Ag or Au, the mixed-valent AgO, HSE06's gap was a few tenths of an eV narrower than the measured one, though it often overstates other metals' gaps between d levels.", "Coordinates of k are in the reciprocal axes of the conventional cell.", "The remaining notes are on the crystal's structure and ground state.", "Ho is calculated as trivalent, with its 4f electrons held in the core, so their moment and levels are left out. Its PAW file is pslibrary's, regenerated with an added f projector that was set by agreement with VASP.", "In our tests on compounds of Rh, Ir, Pd, Pt or Au with oxygen or a halogen, the gap in r²SCAN was typically 30 to 50% narrower than HSE06's, which may itself be too wide.", "The ground state's values with spin–orbit coupling are our DFT code's without it, plus the changes that VASP finds in r²SCAN, since our DFT code can't add it with our PAW files that hold 4f electrons in the core."], "structure": {"cell": {"a": 3.388, "b": 6.746, "c": 5.49, "beta": 90.62}, "sites": [["Ho", "2e", 0.2642, 0.25, 0.505], ["Au", "2a", 0, 0, 0], ["O", "2e", 0.8144, 0.25, 0.1673], ["O", "4f", 0.2462, 0.5565, 0.324]], "relaxed_in": "r²SCAN", "starting_structure": "a calculated one from the Alexandria database"}, "values": {"refractive_index_at_long_wavelengths": 2.33, "electronic_permittivity": 5.42, "refractive_index_at_589_nm": 2.43, "refractive_index_at_589_nm_by_polarisation": {"at 16° from a": 2.18, "along b": 2.53, "at 17° from c": 2.57}, "birefringence_at_long_wavelengths": 0.339, "birefringence_at_589_nm": 0.382, "abbe_number": null, "onset_of_direct_absorption_at_1_per_μm_eV": 3.02, "onset_above_band_gap_eV": 0.42, "onset_of_direct_absorption_at_10_per_μm_eV": 3.61, "direct_absorption_at_589_nm_per_μm": 0, "efficiency_of_an_ideal_solar_cell_0.5_μm_thick_by_direct_absorption_percent": 4.7}, "ground_state": {"method": "r²SCAN", "program": "our DFT code", "energy_above_hull_meV_per_atom": 0, "magnetic_order_without_4f_moments": "none"}, "notes_on_the_results": {"notes": ["Every transition is moved up by 1.20 eV, which makes the least direct gap 2.70 eV, as in HSE06. The band gap in HSE06 is 2.60 eV, and without phonons nothing is absorbed between the two.", "The transition across r²SCAN's least direct gap, at a point near k = (0.14, 0, 0.45), is weak: its Kane energy 2|p|²/m is 0.02 eV, as a mean over polarisations. The first transition at that point whose mean Kane energy is 1 eV or more lies 3.00 eV higher.", "Direct absorption that is under 1 per μm, but can still matter in a thick piece, begins at the least direct gap of 2.70 eV.", "Some polarisation reaches 1 per μm at 2.99 eV, and at 3.32 eV all of them do, a spread of 0.33 eV. The first polarisation lies along b and the last at 42° from a, 90° apart.", "Up to 10 eV, the mean ε₂, smoothed by 0.1 eV, has peaks of 7.0 at 5.6 eV, 4.9 at 6.9 eV and 4.1 at 8.3 eV.", "The mean index rises by 0.0951 from 656 to 486 nm, for an Abbe number of 15.1, which doesn't count, since the crystal absorbs at or near those wavelengths.", "Sunlight (AM1.5G) offers 5.0 mA/cm² above the band gap of 2.60 eV, of which a film 500 nm thick on a mirror, with no reflection at its front, absorbs 2.2 by direct transitions. With only the radiative loss of a perfect absorber with that gap, a film's efficiency would be 4.7%.", "Spin–orbit coupling, which is left out, widens the least direct gap by an estimated 0.06 eV, and may move the onsets by as much.", "In hindsight, the test on AgO probably shows no error of HSE06's.", "The remaining notes are on the crystal's structure and ground state.", "An estimate puts this formula's other structure higher. It rests on a stored DFT result in VASP's r²SCAN, shifted by a fit to the scale of our DFT code's r²SCAN. Only the shift depends on a structure that a learned potential relaxed."]}, "run_times": {"this_property": ["Our DFT code, HSE06 single point with band energies (10 atoms, 108 k-points, bands at 5 k-points): 2.8 min on 16 vCPUs (Intel Xeon).", "Our DFT code, r²SCAN single point with independent-particle optics (10 atoms, 144 k-points, 36-point k-mesh for the optics, 87 bands, k·p interpolation between the k-points): 65 s on 4 vCPUs (Intel Xeon).", "Our DFT code, r²SCAN single point with independent-particle optics (10 atoms, 144 k-points, 1 k-point for the optics, 25 empty bands): 31 s on 4 vCPUs (Intel Xeon).", "Together these used 50 vCPU-minutes."]}}